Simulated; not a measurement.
{"formula": "TiCoSb", "space_group": "F-43m", "property": "the elastic constants, and the bulk, shear and Young's moduli", "method": {"name": "small strains, starting from the crystal as relaxed in vdW-DF3-opt2", "program": "VASP 6.6.1", "run_in": "vdW-DF3-opt2", "as_run": ["VASP strained the relaxed crystal, in vdW-DF3-opt2."], "in_general": "The cell is strained slightly along each independent direction, its atoms are relaxed, and the elastic constants are read from the stresses, in the ground state's own method and magnetic order. The moduli are Hill's means for a dense polycrystal at 0 K. They say how a perfect crystal gives at first, and nothing of when it yields or breaks. Our DFT code, VASP or ABINIT gives the forces and stresses, and our own scripts fit the constants to them. Outside our DFT code they also relax the atoms, and they correct VASP's stress for its cutoff."}, "notes": ["VASP strained the relaxed crystal, in vdW-DF3-opt2."], "structure": {"cell": {"a": 5.852}, "sites": [["Ti", "4a", 0, 0, 0], ["Co", "4c", 0.25, 0.25, 0.25], ["Sb", "4b", 0.5, 0.5, 0.5]], "relaxed_in": "vdW-DF3-opt2", "starting_structure": "a calculated one from the Materials Project"}, "values": {"bulk_modulus_in_GPa": 149, "shear_modulus_in_GPa": 77, "Young's_modulus_in_GPa": 197}, "notes_on_the_results": {"notes": ["Elastic constants in GPa (atoms relaxed under strains of about 1%): C₁₁ = 271, C₁₂ = 88.2, C₄₄ = 69.0.", "A polycrystal, by Hill's mean: bulk modulus 149 GPa, shear modulus 77.2 GPa, Young's modulus 197 GPa, Poisson's ratio 0.28."]}, "run_times": {"this_calculation": ["The learned potential PET-OMat, finite-difference Hessian to precondition DFT's relaxation, 2 runs (3 atoms): 8 s each on 4 vCPUs (AMD EPYC).", "VASP, vdW-DF3-opt2 relaxation in a fixed cell for the elastic constants, 2 runs (3 atoms, 7×7×7 k-mesh, 3 steps): 79 s to 3.1 min each on 16 vCPUs.", "Together these used 72 vCPU-minutes."]}}